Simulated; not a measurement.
{"material": "P6₃/mmc CuS(0001) on Cmcm CrB(111)", "family": "joints between two conductors", "design": {"substrate": "CrB", "film": "CuS", "fit": 1}, "method": "One abrupt interface between two stoichiometric slabs in vacuum, at 0 K, with the film strained to the substrate. Indices are on the axes of each space group's standard setting. Each crystal was relaxed beforehand in r²SCAN+rVV10 in VASP. The learned potential PET-MAD ranked its faces and endings, and with D3 chose the arrangement, and but for magnetic metals and some other magnets set the film's thinning and inner displacements and each slab's far face, which DFT holds as they are. r²SCAN+rVV10 in our DFT code (PAW, 480 eV, dipole correction) relaxed up to 6 Å on each side of the interface, and the same atoms of each slab alone, for up to three pairs of endings. The values are those of the pair whose joined cell has the lowest energy in that DFT, once their unlike far faces are allowed for. The joined cells have the same atoms, and what one far face costs more than another is taken from single points of the same method, on slabs as wide as one repeat of the ending, which have those far faces, as the potential relaxed them, under the same top.", "check_against_measurements": {"summary": "The works were compared with published values for 30 pairs. The 6 pairs of solid elements, whose values rest on estimated surface energies, were 0.27 J/m² off (root mean square), but the 24 of a metal on a carbide, nitride or boride, mostly measured as liquid drops and then raised by 28% (the median by which the solid metals' calculated surface energies exceed their liquids' measured surface tensions), were 1.3 J/m² too high on average, and their differences hardly beat predicting none (1.15 against 1.26 J/m²). The work functions of 41 faces, nearly all of elements, were 0.31 eV off, and 0.11 eV too low on average. Works between other compounds, and the distance, are unchecked. About a fifth of the library was added after this comparison: most of its magnets, ordered alloys and semimetals, every crystal of over 24 atoms, and those with Pr, Nd or a noble gas.", "properties": {"work of separation": {"bar": "missed, with an error in a change of 1.18 J/m², against a bar of 0.45 and 1.44 for predicting no change", "least_change_taken_as_resolved": "1.45 J/m²"}, "contact potential": {"bar": "missed, with an error in a change of 0.41 eV, against a bar of 0.30 and 0.82 for predicting no change", "least_change_taken_as_resolved": "0.45 eV"}}}, "warnings": ["Nothing tests how far the two crystals would react in time, or whether this interface could be grown. Other faces, endings or oxygen contents can give very different values."], "caution": "Some of these results are doubtful; see the notes after them.", "substrate": {"formula": "CrB", "space_group": "Cmcm", "lattice_lengths_A": [2.905, 7.79, 2.899], "face": "(111)", "cells_in_the_ending": 1, "outer_planes_before_relaxing": "CrB, CrB at 0.7 Å, CrB at 2.1 Å, CrB at 2.6 Å", "on_the_relaxed_bare_face": "each element's outermost atom lies at a depth of 0.0 Å for B and 0.3 Å for Cr", "bare_work_function_eV": 5.12}, "film": {"formula": "CuS", "space_group": "P6_3/mmc", "lattice_lengths_A": [3.755, 3.755, 16.253], "face": "(0001)", "cells_in_the_ending": 1, "outer_planes_before_relaxing": "CuS, Cu at 2.3 Å", "on_the_relaxed_bare_face": "each element's outermost atom lies at a depth of 0.0 Å for S and 0.0 Å for Cu", "note": "The lattice lengths are the unstrained crystal's, and the bare levels the strained film's.", "bare_work_function_eV": 5.67}, "fit": "8 cells of CuS(0001) on 6 of CrB(111), with [1-100] along [3-1-2], in 99.2 Å² and 240 atoms; the film is strained by +1.6% and −0.1% in the plane and −0.3% along its normal", "values": {"work_of_separation_J_per_m2": 1.65, "shortest_distance_across_A": 2.03, "contact_potential_eV": 0.54}, "standard_errors": {}, "definitions": {"work_of_separation_J_per_m2": "The energy to part the interface into two relaxed slabs, with the film still strained.", "shortest_distance_across_A": "The shortest distance between an atom of the substrate and one of the film.", "contact_potential_eV": "The film's work function less the substrate's, on the bare faces that join."}, "search": ["the learned potential PET-MAD, with D3's dispersion, relaxed 32 placings of 2 pairs of endings, and has a work of separation of 2.00 J/m² for this one", "CrB ends, before relaxing and in one cell of its face, in CrB, CrB at 0.7 Å, CrB at 2.1 Å, CrB at 2.6 Å", "CuS ends, before relaxing and in one cell of its face, in CuS, Cu at 2.3 Å"], "other_endings": ["in the same DFT with CuS ending in Cu, S at 0.7 Å, S at 2.8 Å, which ranks 0.29 J/m² behind: contact potential −1.33 eV and work of separation 1.89 J/m², with a bare work function of 3.80 eV for CuS and S–B nearest across (its joined cell's furthest atom, of S, moved 1.01 Å; less sure, for the start of a reaction or of mixing)"], "bonding": "shortest distance across 2.03 Å (S–B, the film's atom first); contacts within 1.17 times their covalent radii and 0.7 Å of both atoms' shortest: S–B 1.0 per nm² at 2.03 Å, Cu–B 9.1 per nm² at 2.04–2.39 Å, S–Cr 8.1 per nm² at 2.39–2.85 Å, Cu–Cr 14.1 per nm² at 2.47–2.90 Å", "structure": {"cell_A": [[-5.132, 4.028, 0.0], [-9.227, -12.084, 0.0], [0.0, 0.0, 40.32]], "symbols": "B Cr Cr B B Cr Cr B B Cr Cr B B Cr Cr B B Cr Cr B B Cr Cr B B Cr Cr B B Cr Cr B B Cr Cr B B Cr Cr B B Cr Cr B B Cr Cr B B Cr Cr B B Cr Cr B B Cr Cr B B Cr Cr B B Cr Cr B B Cr Cr B B Cr Cr B B Cr Cr B B Cr Cr B B Cr Cr B B Cr Cr B B Cr Cr B B Cr Cr B B Cr Cr B B Cr Cr B B Cr Cr B B Cr Cr B B Cr Cr B B Cr Cr B B Cr Cr B B Cr Cr B B Cr Cr B B Cr Cr B B Cr Cr B Cu S S Cu Cu S Cu S S Cu Cu S Cu S S Cu Cu S Cu S S Cu Cu S Cu S S Cu Cu S Cu S S Cu Cu S Cu S S Cu Cu S Cu S S Cu Cu S Cu S S Cu Cu S Cu S S Cu Cu S Cu S S Cu Cu S Cu S S Cu Cu S Cu S S Cu Cu S Cu S S Cu Cu S Cu S S Cu Cu S Cu S S Cu Cu S", "substrate_atoms": 144, "positions_from_the_learned_potential_A": [[-9.75, -4.72, 7.13], [-7.74, -4.18, 7.44], [-8.76, -6.67, 7.73], [-6.7, -6.01, 7.6], [-7.68, -5.36, 9.09], [-9.76, -4.73, 9.29], [-6.67, -7.2, 9.61], [-8.73, -6.58, 9.81], [-9.75, -5.87, 11.06], [-7.7, -5.26, 11.22], [-8.73, -7.72, 11.62], [-6.68, -7.11, 11.78], [-7.7, -6.39, 13.03], [-9.75, -5.78, 13.19], [-7.7, -4.21, 13.6], [-8.73, -7.63, 13.75], [-9.76, -6.92, 14.99], [-7.7, -6.32, 15.18], [-9.74, -4.76, 15.55], [-7.69, -4.14, 15.75], [-7.68, -7.4, 17.14], [-9.75, -6.82, 17.03], [-7.68, -5.26, 17.56], [-9.77, -4.68, 17.62], [-5.65, -4.72, 7.13], [-3.64, -4.18, 7.44], [-9.78, -2.64, 7.73], [-7.73, -1.98, 7.6], [-8.71, -1.34, 9.09], [-5.66, -4.73, 9.29], [-7.7, -3.17, 9.61], [-9.76, -2.55, 9.81], [-5.65, -5.87, 11.06], [-8.73, -1.23, 11.22], [-9.76, -3.69, 11.62], [-7.7, -3.08, 11.78], [-8.73, -2.36, 13.03], [-5.65, -5.78, 13.19], [-3.6, -4.2, 13.6], [-9.75, -3.61, 13.75], [-5.65, -6.92, 15.0], [-8.72, -2.29, 15.19], [-5.65, -4.74, 15.54], [-3.59, -4.12, 15.72], [-8.69, -3.45, 17.1], [-5.59, -6.8, 17.05], [-8.72, -1.3, 17.41], [-5.67, -4.69, 17.64], [-6.68, -0.69, 7.13], [-4.67, -0.15, 7.44], [-5.68, -2.64, 7.73], [-3.62, -1.98, 7.6], [-4.61, -1.34, 9.09], [-6.69, -0.7, 9.29], [-3.6, -3.17, 9.61], [-5.66, -2.55, 9.81], [-6.68, -1.84, 11.06], [-4.62, -1.23, 11.22], [-5.65, -3.69, 11.62], [-3.6, -3.08, 11.78], [-4.62, -2.36, 13.03], [-6.68, -1.76, 13.19], [-4.63, -0.17, 13.6], [-5.65, -3.6, 13.75], [-6.67, -2.89, 15.0], [-4.62, -2.27, 15.19], [-6.67, -0.7, 15.54], [-4.63, -0.07, 15.74], [-4.6, -3.47, 17.03], [-6.62, -2.78, 17.12], [-4.61, -1.28, 17.42], [-6.73, -0.67, 17.62], [-2.58, -0.69, 7.13], [-0.56, -0.15, 7.44], [-6.71, 1.39, 7.73], [-4.65, 2.05, 7.6], [-5.64, 2.69, 9.09], [-2.58, -0.7, 9.29], [-4.62, 0.85, 9.61], [-6.68, 1.47, 9.81], [-2.57, -1.84, 11.06], [-5.65, 2.8, 11.22], [-6.68, 0.34, 11.62], [-4.63, 0.95, 11.78], [-5.65, 1.67, 13.03], [-2.57, -1.76, 13.19], [-0.53, -0.18, 13.59], [-6.68, 0.43, 13.75], [-2.57, -2.87, 15.02], [-5.66, 1.76, 15.18], [-2.58, -0.69, 15.54], [-0.55, -0.08, 15.72], [-5.66, 0.59, 17.05], [-2.55, -2.78, 17.17], [-5.67, 2.83, 17.42], [-2.59, -0.64, 17.63], [-12.83, -8.75, 7.13], [-10.82, -8.2, 7.44], [-2.6, 1.39, 7.73], [-9.77, -10.04, 7.6], [-10.76, -9.39, 9.09], [-12.84, -8.76, 9.29], [-9.75, -11.23, 9.61], [-2.58, 1.47, 9.81], [-3.6, 2.19, 11.06], [-10.78, -9.29, 11.22], [-2.58, 0.34, 11.62], [-9.75, -11.14, 11.78], [-10.78, -10.42, 13.03], [-3.6, 2.27, 13.19], [-10.78, -8.24, 13.59], [-2.58, 0.43, 13.76], [-3.6, 1.16, 15.02], [-10.79, -10.32, 15.17], [-12.84, -8.76, 15.57], [-10.81, -8.15, 15.73], [-1.58, 0.65, 17.05], [-3.6, 1.26, 17.19], [-10.73, -9.2, 17.49], [-12.82, -8.68, 17.73], [-8.73, -8.75, 7.13], [-6.72, -8.2, 7.44], [-12.86, -6.67, 7.73], [-10.8, -6.01, 7.6], [-11.79, -5.36, 9.09], [-8.73, -8.76, 9.29], [-10.77, -7.2, 9.61], [-12.83, -6.58, 9.81], [-8.72, -9.9, 11.06], [-11.8, -5.26, 11.22], [-12.83, -7.72, 11.62], [-10.78, -7.11, 11.78], [-11.8, -6.39, 13.03], [-8.72, -9.81, 13.19], [-6.67, -8.24, 13.6], [-12.83, -7.63, 13.76], [-8.73, -10.94, 14.99], [-11.83, -6.3, 15.17], [-8.71, -8.77, 15.53], [-6.68, -8.15, 15.75], [-11.82, -7.4, 17.07], [-8.74, -10.84, 17.08], [-11.77, -5.2, 17.58], [-8.71, -8.7, 17.57], [-8.2, -5.23, 33.19], [-9.91, -3.87, 33.01], [-9.91, -3.87, 30.83], [-7.9, -3.01, 30.15], [-8.22, -5.19, 27.84], [-7.93, -3.03, 27.84], [-7.93, -3.02, 25.52], [-9.94, -3.87, 24.84], [-9.92, -3.86, 22.73], [-8.22, -5.24, 22.2], [-7.91, -3.15, 19.2], [-7.88, -5.27, 19.95], [-5.89, -2.21, 33.19], [-7.6, -0.85, 33.01], [-7.61, -0.85, 30.83], [-5.6, 0.01, 30.15], [-5.92, -2.17, 27.84], [-5.62, -0.01, 27.84], [-5.62, 0.0, 25.52], [-7.63, -0.85, 24.84], [-7.62, -0.87, 22.71], [-5.92, -2.21, 22.02], [-5.61, 0.27, 19.14], [-5.86, -2.07, 19.57], [-4.48, -5.73, 33.19], [-6.19, -4.37, 33.01], [-6.2, -4.37, 30.83], [-4.18, -3.51, 30.15], [-4.51, -5.7, 27.84], [-4.21, -3.53, 27.84], [-4.21, -3.52, 25.52], [-6.22, -4.37, 24.84], [-6.19, -4.37, 22.71], [-4.48, -5.73, 22.06], [-4.26, -3.6, 19.12], [-4.52, -5.87, 19.69], [-3.59, 0.81, 33.19], [-5.3, 2.17, 33.01], [-5.3, 2.17, 30.83], [-12.52, -9.05, 30.15], [-3.61, 0.85, 27.84], [-12.54, -9.07, 27.84], [-12.54, -9.06, 25.52], [-5.32, 2.17, 24.84], [-5.36, 2.16, 22.72], [-3.64, 0.83, 22.17], [-12.2, -9.19, 19.7], [-3.55, 0.79, 19.9], [-2.17, -2.71, 33.19], [-3.88, -1.35, 33.01], [-3.89, -1.35, 30.83], [-1.88, -0.49, 30.15], [-2.2, -2.68, 27.84], [-1.9, -0.51, 27.84], [-1.9, -0.5, 25.52], [-3.91, -1.35, 24.84], [-3.94, -1.34, 22.73], [-2.25, -2.71, 22.19], [-1.89, -0.66, 19.59], [-2.3, -2.8, 19.95], [-10.51, -8.25, 33.19], [-12.22, -6.89, 33.01], [-12.22, -6.89, 30.83], [-10.21, -6.03, 30.15], [-10.53, -8.22, 27.84], [-10.23, -6.05, 27.84], [-10.23, -6.04, 25.52], [-12.24, -6.89, 24.84], [-12.24, -6.91, 22.72], [-10.57, -8.28, 22.03], [-9.9, -5.86, 19.33], [-10.26, -8.13, 19.73], [-9.09, -11.78, 33.19], [-10.8, -10.41, 33.01], [-10.81, -10.41, 30.83], [-8.8, -9.56, 30.15], [-9.12, -11.74, 27.84], [-8.82, -9.57, 27.84], [-8.82, -9.56, 25.52], [-10.83, -10.41, 24.84], [-10.84, -10.43, 22.71], [-9.13, -11.79, 22.21], [-8.76, -9.72, 19.34], [-14.07, -7.96, 19.27], [-6.79, -8.75, 33.19], [-8.5, -7.39, 33.01], [-8.5, -7.39, 30.83], [-6.49, -6.54, 30.15], [-6.81, -8.72, 27.84], [-6.52, -6.55, 27.84], [-6.51, -6.54, 25.52], [-8.52, -7.39, 24.84], [-8.55, -7.41, 22.73], [-6.81, -8.74, 22.22], [-6.58, -6.96, 19.29], [-11.86, -5.03, 19.97]], "relaxed_positions_A": [[-9.75, -4.72, 7.13], [-7.74, -4.18, 7.44], [-8.76, -6.67, 7.73], [-6.7, -6.01, 7.6], [-7.68, -5.36, 9.09], [-9.76, -4.73, 9.29], [-6.67, -7.2, 9.61], [-8.73, -6.58, 9.81], [-9.75, -5.87, 11.06], [-7.7, -5.26, 11.22], [-8.73, -7.72, 11.62], [-6.68, -7.11, 11.78], [-7.7, -6.39, 13.03], [-9.75, -5.78, 13.19], [-7.7, -4.2, 13.61], [-8.73, -7.63, 13.75], [-9.76, -6.92, 14.98], [-7.7, -6.32, 15.18], [-9.73, -4.75, 15.57], [-7.7, -4.14, 15.78], [-7.68, -7.41, 17.17], [-9.73, -6.82, 17.03], [-7.7, -5.26, 17.62], [-9.78, -4.67, 17.68], [-5.65, -4.72, 7.13], [-3.64, -4.18, 7.44], [-9.78, -2.64, 7.73], [-7.73, -1.98, 7.6], [-8.71, -1.34, 9.09], [-5.66, -4.73, 9.29], [-7.7, -3.17, 9.61], [-9.76, -2.55, 9.81], [-5.65, -5.87, 11.06], [-8.73, -1.23, 11.22], [-9.76, -3.69, 11.62], [-7.7, -3.08, 11.78], [-8.73, -2.36, 13.03], [-5.65, -5.78, 13.19], [-3.6, -4.2, 13.61], [-9.75, -3.61, 13.76], [-5.65, -6.93, 15.0], [-8.73, -2.3, 15.2], [-5.63, -4.75, 15.54], [-3.59, -4.12, 15.75], [-8.7, -3.44, 17.15], [-5.59, -6.82, 17.05], [-8.71, -1.3, 17.45], [-5.67, -4.72, 17.68], [-6.68, -0.69, 7.13], [-4.67, -0.15, 7.44], [-5.68, -2.64, 7.73], [-3.62, -1.98, 7.6], [-4.61, -1.34, 9.09], [-6.69, -0.7, 9.29], [-3.6, -3.17, 9.61], [-5.66, -2.55, 9.81], [-6.68, -1.84, 11.06], [-4.62, -1.23, 11.22], [-5.65, -3.69, 11.62], [-3.6, -3.08, 11.78], [-4.62, -2.36, 13.03], [-6.68, -1.76, 13.19], [-4.63, -0.17, 13.62], [-5.65, -3.6, 13.76], [-6.68, -2.9, 15.01], [-4.63, -2.29, 15.21], [-6.67, -0.71, 15.55], [-4.63, -0.08, 15.77], [-4.61, -3.48, 17.09], [-6.63, -2.81, 17.1], [-4.62, -1.3, 17.44], [-6.72, -0.71, 17.67], [-2.58, -0.69, 7.13], [-0.56, -0.15, 7.44], [-6.71, 1.39, 7.73], [-4.65, 2.05, 7.6], [-5.64, 2.69, 9.09], [-2.58, -0.7, 9.29], [-4.62, 0.85, 9.61], [-6.68, 1.47, 9.81], [-2.57, -1.84, 11.06], [-5.65, 2.8, 11.22], [-6.68, 0.34, 11.62], [-4.63, 0.95, 11.78], [-5.65, 1.67, 13.03], [-2.57, -1.76, 13.19], [-0.54, -0.17, 13.62], [-6.68, 0.43, 13.77], [-2.57, -2.88, 15.03], [-5.65, 1.75, 15.2], [-2.58, -0.7, 15.56], [-0.55, -0.08, 15.76], [-5.65, 0.57, 17.1], [-2.54, -2.8, 17.18], [-5.67, 2.82, 17.46], [-2.59, -0.66, 17.68], [-12.83, -8.75, 7.13], [-10.82, -8.2, 7.44], [-2.6, 1.39, 7.73], [-9.77, -10.04, 7.6], [-10.76, -9.39, 9.09], [-12.84, -8.76, 9.29], [-9.75, -11.23, 9.61], [-2.58, 1.47, 9.81], [-3.6, 2.19, 11.06], [-10.78, -9.29, 11.22], [-2.58, 0.34, 11.62], [-9.75, -11.14, 11.78], [-10.78, -10.42, 13.03], [-3.6, 2.27, 13.19], [-10.78, -8.23, 13.6], [-2.58, 0.43, 13.77], [-3.6, 1.15, 15.04], [-10.79, -10.33, 15.2], [-12.84, -8.76, 15.59], [-10.81, -8.13, 15.74], [-1.58, 0.63, 17.1], [-3.58, 1.24, 17.21], [-10.73, -9.23, 17.45], [-12.8, -8.68, 17.8], [-8.73, -8.75, 7.13], [-6.72, -8.2, 7.44], [-12.86, -6.67, 7.73], [-10.8, -6.01, 7.6], [-11.79, -5.36, 9.09], [-8.73, -8.76, 9.29], [-10.77, -7.2, 9.61], [-12.83, -6.58, 9.81], [-8.72, -9.9, 11.06], [-11.8, -5.26, 11.22], [-12.83, -7.72, 11.62], [-10.78, -7.11, 11.78], [-11.8, -6.39, 13.03], [-8.72, -9.81, 13.19], [-6.67, -8.23, 13.61], [-12.84, -7.64, 13.77], [-8.73, -10.94, 15.01], [-11.83, -6.3, 15.18], [-8.71, -8.77, 15.54], [-6.69, -8.15, 15.78], [-11.79, -7.4, 17.11], [-8.73, -10.85, 17.11], [-11.78, -5.2, 17.63], [-8.74, -8.68, 17.62], [-8.15, -5.23, 33.33], [-9.86, -3.87, 33.15], [-9.87, -3.87, 30.96], [-7.86, -3.01, 30.28], [-8.18, -5.19, 27.98], [-7.88, -3.03, 27.98], [-7.88, -3.02, 25.66], [-9.89, -3.87, 24.97], [-9.88, -3.85, 22.86], [-8.17, -5.23, 22.29], [-7.76, -3.06, 19.31], [-7.87, -5.22, 20.02], [-5.85, -2.21, 33.33], [-7.56, -0.85, 33.15], [-7.56, -0.85, 30.96], [-5.55, 0.01, 30.28], [-5.87, -2.17, 27.98], [-5.58, -0.01, 27.98], [-5.57, 0.01, 25.66], [-7.58, -0.85, 24.97], [-7.57, -0.86, 22.86], [-5.86, -2.2, 22.14], [-5.56, 0.3, 19.18], [-5.74, -2.02, 19.83], [-4.43, -5.73, 33.33], [-6.14, -4.37, 33.15], [-6.15, -4.37, 30.96], [-4.14, -3.51, 30.28], [-4.46, -5.7, 27.98], [-4.16, -3.53, 27.98], [-4.16, -3.52, 25.66], [-6.17, -4.37, 24.97], [-6.14, -4.36, 22.85], [-4.43, -5.72, 22.16], [-4.26, -3.58, 19.18], [-4.41, -5.81, 19.84], [-3.54, 0.81, 33.33], [-5.25, 2.17, 33.15], [-5.26, 2.17, 30.96], [-12.47, -9.05, 30.28], [-3.57, 0.85, 27.98], [-12.5, -9.07, 27.98], [-12.49, -9.06, 25.66], [-5.28, 2.17, 24.97], [-5.31, 2.17, 22.86], [-3.61, 0.81, 22.29], [-12.05, -9.2, 19.73], [-3.51, 0.84, 20.03], [-2.13, -2.71, 33.33], [-3.84, -1.35, 33.15], [-3.84, -1.35, 30.96], [-1.83, -0.49, 30.28], [-2.15, -2.68, 27.98], [-1.86, -0.51, 27.98], [-1.85, -0.5, 25.66], [-3.86, -1.35, 24.97], [-3.88, -1.35, 22.87], [-2.19, -2.71, 22.3], [-1.97, -0.73, 19.66], [-2.26, -2.86, 20.08], [-10.46, -8.25, 33.33], [-12.17, -6.89, 33.15], [-12.18, -6.89, 30.96], [-10.16, -6.03, 30.28], [-10.49, -8.21, 27.98], [-10.19, -6.05, 27.98], [-10.19, -6.04, 25.66], [-12.2, -6.89, 24.97], [-12.2, -6.89, 22.86], [-10.52, -8.26, 22.21], [-9.88, -5.91, 19.34], [-10.17, -8.14, 20.0], [-9.05, -11.77, 33.33], [-10.76, -10.41, 33.15], [-10.76, -10.41, 30.96], [-8.75, -9.56, 30.28], [-9.07, -11.74, 27.98], [-8.78, -9.57, 27.98], [-8.77, -9.56, 25.66], [-10.78, -10.41, 24.97], [-10.82, -10.4, 22.86], [-9.1, -11.76, 22.49], [-8.72, -9.7, 19.39], [-14.02, -8.0, 19.28], [-6.74, -8.75, 33.33], [-8.45, -7.39, 33.15], [-8.46, -7.39, 30.96], [-6.44, -6.54, 30.28], [-6.77, -8.72, 27.98], [-6.47, -6.55, 27.98], [-6.47, -6.54, 25.66], [-8.48, -7.39, 24.97], [-8.49, -7.4, 22.87], [-6.77, -8.73, 22.29], [-6.49, -6.9, 19.35], [-11.81, -5.0, 20.04]], "largest_force_eV_per_A": 0.065}, "notes_on_the_results": {"warnings": ["The comparison with measurements ranked the pairs of endings by their works of separation less the learned potential's costs of cutting their faces, and wasn't repeated with this ranking."]}, "run_times": ["structure search with the learned potential PET-MAD and D3 (240 atoms): 445 s on 16 vCPUs (AMD EPYC).", "r²SCAN+rVV10 relaxation of a slab in our DFT code, 5 runs (96 to 240 atoms): 110 to 1,106 s each on 16 vCPUs (AMD EPYC, Intel Xeon).", "r²SCAN+rVV10 single point of a slab in our DFT code, 5 runs (96 to 240 atoms): 81 to 524 s each on 16 vCPUs (AMD EPYC).", "r²SCAN+rVV10 single points of two or three slabs that differ in their far faces, for the ranking, in our DFT code (12 to 24 atoms): 70 s on 16 vCPUs (Intel Xeon)."]}